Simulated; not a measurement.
{"formula": "La2MgAu4Zn3", "space_group": "P-4m2", "property": "electric field gradients and quadrupole couplings", "method": {"name": "r²SCAN", "program": "dft", "known_error": "These runs use's own PAW data, which differ from the ground state's."}, "notes": ["The gradients are for atoms at rest. Vzz is the tensor's principal value of largest size. A coupling is the size of eQVzz/h, for the isotope's tabulated quadrupole moment Q (Stone, IAEA, INDC(NDS)-0833, 2021). A site's number counts its element's sites in the structure's order.", "Spin–orbit coupling is left out, which can move the gradients at and beside Au. In our tests it moved some heavy elements' by next to nothing, and Bi's in Bi₂Se₃ by over half."], "caution": "Some of these results are doubtful; see the notes after them.", "values": {"sites": {"La": {"Vzz_1e21_V_per_m2": 4.95, "asymmetry": 0.01, "isotope": "139La", "quadrupole_coupling_size_MHz": 24.6, "highest_NQR_line_MHz": 5.28}, "Mg": {"Vzz_1e21_V_per_m2": -0.66, "asymmetry": 0.0, "isotope": "25Mg", "quadrupole_coupling_size_MHz": 3.19, "highest_NQR_line_MHz": 0.956}, "Au1": {"Vzz_1e21_V_per_m2": -4.93, "asymmetry": 0.0, "Vzz_axis": "along c", "isotope": "197Au", "quadrupole_coupling_size_MHz": 65.2, "highest_NQR_line_MHz": 32.6}, "Au2": {"Vzz_1e21_V_per_m2": -3.92, "asymmetry": 0.0, "Vzz_axis": "along c", "isotope": "197Au", "quadrupole_coupling_size_MHz": 51.9, "highest_NQR_line_MHz": 25.9}, "Au3": {"Vzz_1e21_V_per_m2": -11.0, "asymmetry": 0.84, "Vzz_axis": "along c (towards a neighbouring Zn)", "isotope": "197Au", "quadrupole_coupling_size_MHz": 146, "highest_NQR_line_MHz": 81.0}, "Zn1": {"Vzz_1e21_V_per_m2": -1.51, "asymmetry": 0.0, "isotope": "67Zn", "quadrupole_coupling_size_MHz": 4.47, "highest_NQR_line_MHz": 1.34}, "Zn2": {"Vzz_1e21_V_per_m2": -1.77, "asymmetry": 0.13, "isotope": "67Zn", "quadrupole_coupling_size_MHz": 5.21, "highest_NQR_line_MHz": 1.56}}}, "structure": {"cell": {"a": 4.359, "c": 11.167}, "sites": [["La", "2g", 0, 0.5, 0.2629], ["Mg", "1a", 0, 0, 0], ["Au", "1c", 0.5, 0.5, 0.5], ["Au", "1d", 0, 0, 0.5], ["Au", "2g", 0, 0.5, 0.8569], ["Zn", "1b", 0.5, 0.5, 0], ["Zn", "2g", 0, 0.5, 0.6272]], "relaxed_in": "r²SCAN", "starting_structure": "a calculated one from the Alexandria database"}, "ground_state": {"method": "r²SCAN", "program": "dft", "energy_above_hull_meV_per_atom": 39, "magnetic_order": "none"}, "notes_on_the_results": {"notes": ["By Löwdin's projections in the DFT code, Au1's d orbitals hold 9.72 electrons, and dxy + dx²−y² − (dxz + dyz)/2 − dz² is +0.03, with z along the axis of Vzz; Au2's d orbitals hold 9.72 electrons, and dxy + dx²−y² − (dxz + dyz)/2 − dz² is +0.03, with z along the axis of Vzz; Au3's d orbitals hold 9.72 electrons, and dxy + dx²−y² − (dxz + dyz)/2 − dz² is −0.01, with z along the axis of Vzz. These counts move charge from anions to cations, so they compare only between sites with like neighbours, and to about 0.03 electron. A positive imbalance makes Vzz more positive, but uneven p orbitals, which aren't counted, often outweigh it.", "The gradient at Au1, Au2 and Au3 is less sure than the known error says. Those of linear gold(I) were 11 to 38% too small, and those of square-planar gold(III) up to 1.9 mm/s off, most of all where the measured one is near zero.", "At La, Mg, Zn1 and Zn2, a coarser mesh of k-points may change the gradient by up to a quarter, or by 0.04 × 10²¹ V/m² where it is small.", "Where the asymmetry is near 1, Vzz's sign and axis say little."]}, "run_times": {"this_property": ["r²SCAN single point with electric field gradients (10 atoms, 1,960 k-points): 4.1 min on 4 vCPUs (Intel Xeon).", "r²SCAN single point with electric field gradients on a coarser k-mesh as a check (10 atoms, 864 k-points): 40 s on 4 vCPUs (Intel Xeon).", "r²SCAN single point (10 atoms, 384 k-points): 62 s on 4 vCPUs (Intel Xeon).", "Together these used 23 vCPU-minutes."]}}